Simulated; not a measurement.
{"series": "Ions by the loss of OH from MMe2(OH)2, in the gas", "what_changes": "the central atom, M", "about": "These values are gathered from the members' own records, and the series may have further members that aren't given here. A pair of members is compared in the methods that have both. The methods disagree on it if two put it in opposite orders, each by more than any stated margin, and it's otherwise too close to tell if one is within that margin. Signs are counted likewise. A percentage is null where the mean size is within the margin. Agreement between methods doesn't show that they're right.", "quantities": [{"quantity": "the threshold at 0 K of dissociative attachment, with the electron on what is lost, in eV", "methods_and_checks": ["A threshold is the least energy that an electron has to bring for the parts at rest, with no barrier or resonance calculated, and a negative one means that the step gives out energy. Single points in PySCF, in a triple-zeta basis with diffuse functions (quadruple zeta for CCSD(T)), on ωB97X-D3(BJ) structures, with a shared spin–orbit shift and, unless the value is vertical, zero-point energy. A member may never have been made. Each ion has the lowest form that any start reached. Other isomers weren't searched for, and may lie lower. Thresholds of attachment aren't checked against measurements."], "members": [{"member": "e⁻ + SiMe2(OH)2 → SiMe2(OH) + OH⁻", "ωB97M-V": 4.09, "PBE0-D3(BJ)": 3.92, "r²SCAN-D4": 3.89, "B2GP-PLYP-D3(BJ)": 3.95, "CCSD(T)": 4.0}, {"member": "e⁻ + GeMe2(OH)2 → GeMe2(OH) + OH⁻", "ωB97M-V": 2.88, "PBE0-D3(BJ)": 2.87, "r²SCAN-D4": 2.81, "B2GP-PLYP-D3(BJ)": 2.87, "CCSD(T)": 2.93}, {"member": "e⁻ + SnMe2(OH)2 → SnMe2(OH) + OH⁻", "ωB97M-V": 2.34, "PBE0-D3(BJ)": 2.32, "r²SCAN-D4": 2.27, "B2GP-PLYP-D3(BJ)": 2.3, "CCSD(T)": 2.37}], "agreement": {"margin": 0.05, "all methods": {"on_each_member's_sign": {"agree": 3, "disagree": 0}, "on_each_pair's_order": {"agree": 3, "disagree": 0}}, "PBE0-D3(BJ) against ωB97M-V": {"on_each_member's_sign": {"agree": 3, "disagree": 0}, "on_each_pair's_order": {"agree": 3, "disagree": 0}, "mean_difference": -0.0667, "mean_absolute_difference_as_percent_of_the_mean_size": 2.1, "mean_absolute_difference_in_changes_between_members_as_percent_of_their_mean_size": 9.1}, "r²SCAN-D4 against ωB97M-V": {"on_each_member's_sign": {"agree": 3, "disagree": 0}, "on_each_pair's_order": {"agree": 3, "disagree": 0}, "mean_difference": -0.113, "mean_absolute_difference_as_percent_of_the_mean_size": 3.7, "mean_absolute_difference_in_changes_between_members_as_percent_of_their_mean_size": 7.4}, "B2GP-PLYP-D3(BJ) against ωB97M-V": {"on_each_member's_sign": {"agree": 3, "disagree": 0}, "on_each_pair's_order": {"agree": 3, "disagree": 0}, "mean_difference": -0.0633, "mean_absolute_difference_as_percent_of_the_mean_size": 2.0, "mean_absolute_difference_in_changes_between_members_as_percent_of_their_mean_size": 7.4}, "CCSD(T) against ωB97M-V": {"on_each_member's_sign": {"agree": 3, "disagree": 0}, "on_each_pair's_order": {"agree": 3, "disagree": 0}, "mean_difference": -0.00333, "mean_absolute_difference_as_percent_of_the_mean_size": 1.8, "mean_absolute_difference_in_changes_between_members_as_percent_of_their_mean_size": 8.0}}}, {"quantity": "the threshold at 0 K of dissociative ionisation, in eV", "methods_and_checks": ["A threshold is the least energy that an electron has to bring for the parts at rest, with no barrier or resonance calculated, and a negative one means that the step gives out energy. Single points in PySCF, in a triple-zeta basis with diffuse functions (quadruple zeta for CCSD(T)), on ωB97X-D3(BJ) structures, with a shared spin–orbit shift and, unless the value is vertical, zero-point energy. A member may never have been made. Each ion has the lowest form that any start reached. Other isomers weren't searched for, and may lie lower. The check that follows covers only the members that are marked as within it. On 16 measured thresholds of dissociative ionisation (of halomethanes, three hydrides and three carbonyls), ωB97M-V is off by a mean of 0.25 eV (2.1%), which passes the limit of 3% that was set beforehand, as do its trends."], "members": [{"member": "e⁻ + SiMe2(OH)2 → SiMe2(OH)⁺ + OH + 2 e⁻", "ωB97M-V": 11.81, "PBE0-D3(BJ)": 11.71, "r²SCAN-D4": 11.76, "B2GP-PLYP-D3(BJ)": 11.81, "CCSD(T)": 11.98}, {"member": "e⁻ + SnMe2(OH)2 → SnMe2(OH)⁺ + OH + 2 e⁻", "ωB97M-V": 10.66, "PBE0-D3(BJ)": 10.51, "r²SCAN-D4": 10.58, "B2GP-PLYP-D3(BJ)": 10.62, "CCSD(T)": 10.79}], "agreement": {"margin": 0.05, "all methods": {"on_each_member's_sign": {"agree": 2, "disagree": 0}, "on_each_pair's_order": {"agree": 1, "disagree": 0}}, "PBE0-D3(BJ) against ωB97M-V": {"on_each_member's_sign": {"agree": 2, "disagree": 0}, "on_each_pair's_order": {"agree": 1, "disagree": 0}, "mean_difference": -0.125, "mean_absolute_difference_as_percent_of_the_mean_size": 1.1, "mean_absolute_difference_in_changes_between_members_as_percent_of_their_mean_size": 4.3}, "r²SCAN-D4 against ωB97M-V": {"on_each_member's_sign": {"agree": 2, "disagree": 0}, "on_each_pair's_order": {"agree": 1, "disagree": 0}, "mean_difference": -0.065, "mean_absolute_difference_as_percent_of_the_mean_size": 0.6, "mean_absolute_difference_in_changes_between_members_as_percent_of_their_mean_size": 2.6}, "B2GP-PLYP-D3(BJ) against ωB97M-V": {"on_each_member's_sign": {"agree": 2, "disagree": 0}, "on_each_pair's_order": {"agree": 1, "disagree": 0}, "mean_difference": -0.02, "mean_absolute_difference_as_percent_of_the_mean_size": 0.2, "mean_absolute_difference_in_changes_between_members_as_percent_of_their_mean_size": 3.5}, "CCSD(T) against ωB97M-V": {"on_each_member's_sign": {"agree": 2, "disagree": 0}, "on_each_pair's_order": {"agree": 1, "disagree": 0}, "mean_difference": 0.15, "mean_absolute_difference_as_percent_of_the_mean_size": 1.3, "mean_absolute_difference_in_changes_between_members_as_percent_of_their_mean_size": 3.5}}}, {"quantity": "the threshold at 0 K of dissociative attachment, with the electron on what remains, in eV", "methods_and_checks": ["A threshold is the least energy that an electron has to bring for the parts at rest, with no barrier or resonance calculated, and a negative one means that the step gives out energy. Single points in PySCF, in a triple-zeta basis with diffuse functions (quadruple zeta for CCSD(T)), on ωB97X-D3(BJ) structures, with a shared spin–orbit shift and, unless the value is vertical, zero-point energy. A member may never have been made. Each ion has the lowest form that any start reached. Other isomers weren't searched for, and may lie lower. Thresholds of attachment aren't checked against measurements."], "members": [{"member": "e⁻ + SiMe2(OH)2 → SiMe2(OH)⁻ + OH", "ωB97M-V": 4.79, "PBE0-D3(BJ)": 4.71, "r²SCAN-D4": 4.77, "B2GP-PLYP-D3(BJ)": 4.85, "CCSD(T)": 4.8}, {"member": "e⁻ + SnMe2(OH)2 → SnMe2(OH)⁻ + OH", "ωB97M-V": 2.18, "PBE0-D3(BJ)": 2.14, "r²SCAN-D4": 2.11, "B2GP-PLYP-D3(BJ)": 2.17, "CCSD(T)": 2.22}], "agreement": {"margin": 0.05, "all methods": {"on_each_member's_sign": {"agree": 2, "disagree": 0}, "on_each_pair's_order": {"agree": 1, "disagree": 0}}, "PBE0-D3(BJ) against ωB97M-V": {"on_each_member's_sign": {"agree": 2, "disagree": 0}, "on_each_pair's_order": {"agree": 1, "disagree": 0}, "mean_difference": -0.06, "mean_absolute_difference_as_percent_of_the_mean_size": 1.7, "mean_absolute_difference_in_changes_between_members_as_percent_of_their_mean_size": 1.5}, "r²SCAN-D4 against ωB97M-V": {"on_each_member's_sign": {"agree": 2, "disagree": 0}, "on_each_pair's_order": {"agree": 1, "disagree": 0}, "mean_difference": -0.045, "mean_absolute_difference_as_percent_of_the_mean_size": 1.3, "mean_absolute_difference_in_changes_between_members_as_percent_of_their_mean_size": 1.9}, "B2GP-PLYP-D3(BJ) against ωB97M-V": {"on_each_member's_sign": {"agree": 2, "disagree": 0}, "on_each_pair's_order": {"agree": 1, "disagree": 0}, "mean_difference": 0.025, "mean_absolute_difference_as_percent_of_the_mean_size": 1.0, "mean_absolute_difference_in_changes_between_members_as_percent_of_their_mean_size": 2.7}, "CCSD(T) against ωB97M-V": {"on_each_member's_sign": {"agree": 2, "disagree": 0}, "on_each_pair's_order": {"agree": 1, "disagree": 0}, "mean_difference": 0.025, "mean_absolute_difference_as_percent_of_the_mean_size": 0.7, "mean_absolute_difference_in_changes_between_members_as_percent_of_their_mean_size": 1.1}}}]}